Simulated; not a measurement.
{"formula": "UB2O6", "space_group": "C2/c", "property": "large polarons", "method": {"name": "r²SCAN+rVV10, by Fröhlich's model and Feynman's solution of it, from the band masses, the Born charges and the vibrations at Γ, with the response to a field in r²SCAN", "program": "dft", "known_error": "In our tests on six simple semiconductors and halides, the electrons' coupling lay within 20% of the value that follows from measurements in five (listed by Devreese, arXiv:cond-mat/0004497) and was half of it in CuCl (whose measured phonon we took from memory), and holes, edges of d or f bands and compounds of Pb, Bi or Po weren't tested."}, "notes": ["Spin–orbit coupling is left out. Where an edge is made of the levels of U, other than s levels, it can change that carrier's mass severalfold, and the other values change with the mass.", "Masses are in electron masses, at the polar phonons' energy from each band edge, and α is the Fröhlich coupling. The model leaves out short-range forces, which can trap a carrier whatever its α.", "Here k is in the reciprocal vectors of the cell that is given.", "The remaining notes are on the crystal's structure and ground state.", "Where empty 5f levels set the gap, that in r²SCAN+rVV10 can be far narrower than a hybrid functional's, and we haven't tested it against measurement.", "With spin–orbit coupling a gap in r²SCAN+rVV10 is usually too narrow, so it needn't be nearer the real one than the gap without."], "caution": "Some of these results are doubtful; see the notes after them.", "structure": {"cell": {"a": 12.511, "b": 4.169, "c": 10.215, "beta": 122.77}, "sites": [["U", "4e", 0, 0.2255, 0.25], ["B", "8f", 0.1998, 0.3682, 0.7511], ["O", "8f", 0.0913, 0.2307, 0.4565], ["O", "8f", 0.1046, 0.2586, 0.7608], ["O", "8f", 0.1994, 0.3021, 0.233]], "relaxed_in": "r²SCAN+rVV10", "starting_structure": "a measured one from the Crystallography Open Database"}, "values": {"electron_frohlich_coupling": null, "electron_polaron_binding_meV": null, "electron_polaron_mass_m_e": null, "hole_frohlich_coupling": 5.65, "hole_polaron_binding_meV": null, "hole_polaron_mass_m_e": null, "mean_longitudinal_polar_phonon_meV": 68}, "ground_state": {"method": "r²SCAN+rVV10", "program": "dft", "energy_above_hull_meV_per_atom": 0, "magnetic_order": "none"}, "notes_on_the_results": {"notes": ["ε∞ is 3.21 and ε₀ is 6.88, and 1/ε∞ − 1/ε₀, as a mean over directions, is 0.160. The longitudinal polar modes that screen most lie between 27 and 187 meV. One mean stands for them only roughly.", "Electrons, at the zone-boundary point k = (1, 0, 0): their bands are flat in some direction, so they have no mass, and the model doesn't apply.", "Holes, at Γ: the conductivity mass is 4.9, and α uses ⟨√m⟩² = 5.4. Summed over the polar modes, α is 5.65, and with a mean phonon of 68 meV the length √(ħ/2mω) is 3.2 Å. The polaron is bound by 426 meV, and its mass is 41. With the band's anisotropy, the coupling is taken to add to the polaron's mass as α = 6.29 would in a round band. By direction and band, the masses run from about 3.6 to 15 or more, so one mass stands for them only roughly. The polaron's binding and mass count as no value, since so strongly coupled a carrier may well trap itself and hop, which a large polaron's model doesn't describe."]}, "run_times": {"this_property": ["r²SCAN+rVV10 finite-difference Γ-point phonons with their ground state (18 atoms, 81 k-points): 11 min on 16 vCPUs (AMD EPYC).", "r²SCAN DFPT permittivity and Born charges with their ground state (18 atoms, 81 k-points, 160-point k-mesh for the field's response in a reduced basis, 504-point k-mesh for the sum of the electric susceptibility): 2.9 min on 16 vCPUs (AMD EPYC).", "r²SCAN+rVV10 single point with band energies, 4 runs (18 atoms, 48 k-points): from 7 s (bands at 41 k-points) to 13 s (bands at 105 k-points) on 16 vCPUs (AMD EPYC), summing to 39 s.", "r²SCAN+rVV10 single point with band energies (18 atoms, 48 k-points, bands at 14 k-points): 13 s on 4 vCPUs (AMD EPYC).", "Together these used 3.8 vCPU-hours."]}}